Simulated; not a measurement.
{"formula": "Ti2Pt2AlSb", "space_group": "I-42d", "property": "surface energy and band edges", "of": {"face": "(1 0 1)", "terminations": ["Pt, with TiSb at 0.70 Å beneath it as cut", "TiSb, with Pt at 0.74 Å beneath it as cut"]}, "method": {"name": "r²SCAN on a slab, with HSE06 for the band edges that are marked so", "program": "dft", "known_error": "In our tests on ten faces, ionisation energies were on average 0.4 eV off in HSE06 and 0.8 in r²SCAN, and up to 1.1 and 1.7 too low (MgO), and seven faces' affinities 0.3 and 0.4 eV off on average, and up to 0.9 and 1.2; the surface energy is untested."}, "notes": ["The band edges are the crystal's own, and leave out the face's states in the gap, which either side may hold.", "The cut breaks 9.6 Ti–Pt (2.55 to 2.72 Å), 9.6 Ti–Sb (3.05 to 3.11 Å), 7.2 Pt–Sb (2.69 Å), 4.8 Ti–Al (3.05 Å) and 2.4 Pt–Al (2.59 Å) bonds per nm², for the two new faces together.", "The slab's two sides differ, so its energy and stress are their means, and any pair of numbers is in the order of the terminations.", "The slab is bare and stoichiometric. A learned potential (PET-OMat) chose its cut and starting positions, from which r²SCAN relaxed it, with its middle held. A reconstruction may have been missed.", "The remaining notes are on the crystal's structure and ground state.", "In an intermetallic compound, boride, carbide or silicide of a transition metal, the gap in r²SCAN can be too wide as well as too narrow.", "With spin–orbit coupling a gap in r²SCAN is usually too narrow, so it needn't be nearer the real one than the gap without."], "caution": "Some of these results are doubtful; see the notes after them.", "structure": {"cell": {"a": 6.091, "c": 12.174}, "sites": [["Ti", "8c", 0, 0, 0.2446], ["Pt", "8d", 0.2363, 0.25, 0.125], ["Al", "4a", 0, 0, 0], ["Sb", "4b", 0, 0, 0.5]], "relaxed_in": "r²SCAN", "starting_structure": "a calculated one from the Open Quantum Materials Database", "slab": {"atoms": 36, "thickness_A": 16.3, "surface_cell": {"a": 6.09, "b": 7.46, "gamma": 114.1}}}, "values": {"mean_surface_energy_J_per_m2": 1.86, "ionisation_energy_eV": [4.65, 4.57], "electron_affinity_eV": [3.7, 3.61], "ionisation_energy_hse06_eV": [4.78, 4.72], "electron_affinity_hse06_eV": [3.33, 3.27], "filled_surface_states_above_valence_top_eV": 0.33, "empty_surface_states_below_conduction_bottom_eV": 0.47, "mean_tensile_surface_stress_averaged_over_directions_N_per_m": 1.9, "outer_atoms_move_out_from_slab_middle_A": [{"Pt": -0.27}, {"Ti": -0.25, "Sb": 0.09}]}, "ground_state": {"method": "r²SCAN", "program": "dft", "energy_above_hull_meV_per_atom": 0, "magnetic_order": "none"}, "notes_on_the_results": {"notes": ["The slab has a gap of at most 0.2 eV, because its faces have states of their own or charge passes between them. Moments or a larger reconstruction could widen the gap and lower the energy.", "The values leave out spin–orbit coupling, which takes the crystal's gap from 0.95 to 0.84 eV, and can move both band edges.", "Another cut of this face gives 1.85 J/m², as the mean of its two sides.", "Another cut of this face gives 1.86 J/m²."]}, "run_times": {"this_property": ["The learned potential PET-OMat, first guess at the structure, which DFT may not use (12 atoms): 8 s on 4 vCPUs (Intel Xeon).", "The learned potential PET-OMat, screening and relaxations of candidate slabs, 3 runs (at most 128 atoms): from 59 s (1 face) to 4.8 min (12 faces) on 16 vCPUs (AMD EPYC), summing to 7.3 min.", "r²SCAN single point, 28 runs: from 20 s (48 atoms, 6 k-points, cell with vacuum) to 5.2 min (72 atoms, 40 k-points, cell with vacuum) on 16 vCPUs, summing to 49 min.", "r²SCAN single point, 7 runs: from 35 s (24 atoms, 9 k-points, cell with vacuum) to 1.8 min (24 atoms, 105 k-points) on 4 vCPUs (Intel Xeon), summing to 7.2 min.", "r²SCAN relaxation in a fixed cell, 15 runs (cell with vacuum): from 20 s (24 atoms, 12 k-points, 5 steps) to 4.0 min (60 atoms, 25 k-points, 6 steps) on 16 vCPUs, summing to 21 min.", "r²SCAN single point with band energies, 4 runs (cell with vacuum): from 86 s (36 atoms, 20 k-points, bands at 20 k-points) to 4.7 min (72 atoms, 15 k-points, bands at 14 k-points) on 16 vCPUs (Intel Xeon), summing to 14 min.", "r²SCAN single point with band energies (12 atoms, 75 k-points, bands at 1 k-point): 13 s on 4 vCPUs (Intel Xeon).", "HSE06 single point with band energies (12 atoms, 75 k-points, bands at 1 k-point): 39 s on 16 vCPUs (Intel Xeon).", "HSE06 single point with band energies (12 atoms, 75 k-points, bands at 1 k-point): 59 s on 16 vCPUs (AMD EPYC).", "HSE06 single point, 6 runs (cell with vacuum): from 80 s to 3.7 min (both of those: 24 atoms, 16 k-points) on 16 vCPUs, summing to 17 min.", "Together these used 30 vCPU-hours.", "These runs were for 6 cuts of its faces together."]}}